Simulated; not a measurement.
{"title": "On SnF₄(001), GeCl₄ hands one Cl to one Sn atom, and leaves with one of the surface's halogen atoms", "sort": "barrier of a ligand exchange", "process": "A model of a step in thermal atomic layer etching. Materials and reagents are varied systematically, so this pair needn't be a known or workable etch.", "equation": "F* + GeCl₄ → Cl* + GeFCl₃", "notation": "A star marks what is bound to the surface. Each gas is the one written molecule, though some would condense or form dimers, as those of Al and Ga do strongly.", "surface": "SnF₄(001). The reacting atom is one of the top Sn atoms, chosen for its low coordination. It starts with 6 F as neighbours, of which 2 F are terminal. Only paths that hand the ligand to that atom were searched.", "series": [{"series": "On fluorides and fluorinated surfaces, GeCl₄ hands one Cl to a metal atom, and leaves with one of the surface's halogen atoms", "what_changes": "the surface", "here": "SnF₄(001)"}, {"series": "On SnF₄(001), a reagent hands one Cl to one Sn atom, and leaves with one of the surface's halogen atoms", "what_changes": "the reagent", "here": "GeCl₄"}, {"series": "On SnF₄(001), MCl₄ hands one Cl to one Sn atom, and leaves with one of the surface's halogen atoms", "what_changes": "the central atom M", "here": "Ge"}], "method": {"slab": "The slab was cut from the crystal, at r²SCAN+rVV10's lattice, as a stoichiometric and nonpolar one whose ending the learned potential PET-MAD chose. Both its sides were relaxed in r²SCAN+rVV10 before its lowest atoms were held. For this record DFT relaxed all but the 40 held atoms of the slab's 150 (Sn₃₀F₁₂₀), in a periodic cell of 12.84 by 12.84 Å at 90° (1.65 nm²) that is 30 Å high.", "dft": "Plane-wave PAW DFT, with a cutoff of 570 eV (around which the plane waves fade out), the Γ point alone, Gaussian smearing of 0.02 eV and a dipole correction. Each gas is one molecule in a box, at the same cutoff. Structures were converged on r²SCAN+rVV10's own forces, to 0.03 eV/Å unless a doubt says otherwise, by our optimiser, in which a learned potential only chooses the next point. Each energy is then a single point with a search for lower electronic states, magnetic ones included. The values in HSE06-D3(BJ), rev-vdW-DF2, RPBE and ωB97M-V are such single points on r²SCAN+rVV10's structures, and not those methods' own minima or saddles. RPBE has no dispersion term, so can put a state that dispersion binds, as it does a large adsorbed molecule, far too high.", "search": "Paths were searched with the potential PET-MAD (PET-MAD-S 1.6, learned from r²SCAN without spin), with D3(BJ) added. From 60 choices of reacting atoms it relaxed 224 poses with the bonds half made, tried to climb from 32 of them to saddles, and drove the bonds from 20 other starts, and found 30 paths, repeats included. The choices were of these sorts: Ge goes to a terminal F of the same Sn atom; Ge goes to a terminal F that isn't bonded to that Sn atom; Ge goes to a bridging F of the same Sn atom. 3 of the lowest paths were then tried in DFT. The record gives one that runs downhill from the gas if there is one, and otherwise the lowest, preferring those without side reactions. Each saddle has a negative curvature in DFT, and was followed down on both sides. A lower path, or another reaction altogether, may exist. Any barrier between the gas and the path's start wasn't searched for in DFT. Where a path's products lie above its saddle, it was ranked mostly by their energy in the potential. The potential also searched for deeper bound states, from about 30 starts in which the ligand had already passed. By the potential, none was deep enough for its rise to the products to exceed the path's largest.", "zero_point_terms": "They are harmonic, from the vibrations of 12 atoms at and around the reacting bonds, with all the others held.", "warnings": "The optimiser's points go through the program's interface for dynamics, which can warn of a trajectory's energy whenever the search jumps to an unrelated structure. A real change of electronic state at a given structure shows against its single point, and is then listed as a doubt."}, "known_errors": ["This sort missed our check against the temperatures at which chlorosilanes begin to exchange Cl for F on fluoride powders, which tests only an order. Over 14 cases, the path's highest point over the free reagent in r²SCAN+rVV10 put 16 of 22 like pairs (73%) in the measured order, where the mark was 75% and chance gives 50%. No other reagent or sort of surface was tested. Si(CH₃)₄, which doesn't react, lay above SiCl₄ on 5 of the 5 fluorides that have both values, where the mark was 5 of 6. No single step's measured barrier was found.", "A search with twice the effort and another seed led DFT to a highest saddle or a product over 0.1 eV lower in 8 of 28 repeated cases (by up to 1.19 eV), and to another sort of outcome in 3. On bare oxides alone, it found a lower one in 4 of 7. A finer k-mesh changed 14 cases' energies by 0.003 eV on average (0.4% of their mean size), and by at most 0.01.", "Molecules and crystals passed our check of the changes between like cases, against measured or tabulated enthalpies, which include the vibrations that these energies lack. r²SCAN+rVV10's mean errors, with their shares of the enthalpies' mean size, were 0.17 eV (5%) for 19 sublimations of halides, 0.10 eV (9%) for 13 gaseous dimers and adducts, 0.31 eV (33%) for 9 gas reactions that each exchange two to four F for Cl (half of it from InF₃ alone) and 0.33 eV (35%) for 4 reactions that form gaseous acetylacetonates. In the first two groups its values mostly lie above the enthalpies. On r²SCAN+rVV10's structures the four shares were 4, 8, 50 and 52% in HSE06-D3(BJ); 11, 10, 39 and 46% in rev-vdW-DF2; 43, 42, 41 and 53% in RPBE; 4, 5, 35 and 24% in ωB97M-V.", "Energies are electronic ones, extrapolated to no smearing, with no zero-point, thermal or entropy terms and no spin–orbit coupling. They hold for this slab and coverage, and the slab's size wasn't varied for this case."], "reacting_bonds": {"site_and_mechanism": "Ge goes to a terminal F of the same Sn atom", "bonds_to_form": ["Cl155–Sn13", "Ge151–F79"], "bonds_to_break": ["Ge151–Cl155"], "bonds_free_to_break_or_stay": ["F79–Sn13"]}, "outcome": "One saddle was found on the path.", "values": [{"quantity": "barrier", "definition": "The energy of the saddle less that of the path's start.", "eV": {"r²SCAN+rVV10": 0.92, "HSE06-D3(BJ)": 1.01, "rev-vdW-DF2": 0.84, "RPBE": 1.1, "ωB97M-V": 1.0}, "agreement": "The slab's 4 methods with dispersion span 0.17 eV, or 18% of r²SCAN+rVV10's value.", "zero_point_term_to_add_eV": {"r²SCAN+rVV10": 0.0}}, {"quantity": "saddle's energy from the gas", "definition": "The energy of the saddle less that of the reactants apart. It's negative where the saddle lies below the gas's level.", "eV": {"r²SCAN+rVV10": 0.51, "HSE06-D3(BJ)": 0.66, "rev-vdW-DF2": 0.58, "RPBE": 1.58, "ωB97M-V": 0.59}, "agreement": "The slab's 4 methods with dispersion agree on the sign, and span 0.15 eV, or 29% of r²SCAN+rVV10's value. RPBE, without dispersion, has the same sign as r²SCAN+rVV10.", "zero_point_term_to_add_eV": {"r²SCAN+rVV10": 0.02}}, {"quantity": "reverse barrier", "definition": "The energy of the saddle less that of the path's end.", "eV": {"r²SCAN+rVV10": 1.26, "HSE06-D3(BJ)": 1.38, "rev-vdW-DF2": 1.16, "RPBE": 1.36, "ωB97M-V": 1.39}, "agreement": "The slab's 4 methods with dispersion span 0.23 eV, or 18% of r²SCAN+rVV10's value.", "zero_point_term_to_add_eV": {"r²SCAN+rVV10": 0.0}}, {"quantity": "largest rise", "definition": "Each method's own largest rise from one state to a later one, between the reactants and the products, among the states that it calculated. In r²SCAN+rVV10 it's from the path's start to the saddle.", "eV": {"r²SCAN+rVV10": 0.92, "HSE06-D3(BJ)": 1.01, "rev-vdW-DF2": 0.84, "RPBE": 1.58, "ωB97M-V": 1.0}, "agreement": "The slab's 4 methods with dispersion span 0.17 eV, or 18% of r²SCAN+rVV10's value.", "zero_point_term_to_add_eV": {"r²SCAN+rVV10": 0.0}}, {"quantity": "adsorption energy", "definition": "The energy of the path's start less that of the reactants apart. It's negative where the gas binds, before it reacts. Only places near the reacting sites were searched.", "eV": {"r²SCAN+rVV10": -0.41, "HSE06-D3(BJ)": -0.36, "rev-vdW-DF2": -0.26, "RPBE": 0.48, "ωB97M-V": -0.4}, "agreement": "The slab's 4 methods with dispersion agree on the sign, and span 0.15 eV, or 37% of r²SCAN+rVV10's value. RPBE, without dispersion, has the opposite sign to r²SCAN+rVV10.", "zero_point_term_to_add_eV": {"r²SCAN+rVV10": 0.02}}, {"quantity": "reaction energy", "definition": "The energy of the products apart less that of the reactants apart. It's negative where the step releases energy. The surface after was relaxed from this path's end, and may not be in its lowest form.", "eV": {"r²SCAN+rVV10": -0.22, "HSE06-D3(BJ)": -0.26, "rev-vdW-DF2": -0.21, "RPBE": -0.12, "ωB97M-V": -0.26}, "agreement": "The slab's 4 methods with dispersion agree on the sign, and span 0.05 eV, or 23% of r²SCAN+rVV10's value. RPBE, without dispersion, has the same sign as r²SCAN+rVV10.", "zero_point_term_to_add_eV": {"r²SCAN+rVV10": 0.0}}, {"quantity": "reaction energy before anything leaves", "definition": "The energy of the path's end less that of the reactants apart.", "eV": {"r²SCAN+rVV10": -0.76, "HSE06-D3(BJ)": -0.72, "rev-vdW-DF2": -0.58, "RPBE": 0.22, "ωB97M-V": -0.79}, "agreement": "The slab's 4 methods with dispersion agree on the sign, and span 0.21 eV, or 28% of r²SCAN+rVV10's value. RPBE, without dispersion, has the opposite sign to r²SCAN+rVV10.", "zero_point_term_to_add_eV": {"r²SCAN+rVV10": 0.02}}, {"quantity": "desorption energy of what leaves", "definition": "The energy of the products apart less that of the path's end. It includes the surface's relaxation afterwards, and no barrier to it was searched for.", "eV": {"r²SCAN+rVV10": 0.54, "HSE06-D3(BJ)": 0.47, "rev-vdW-DF2": 0.36, "RPBE": -0.34, "ωB97M-V": 0.53}, "agreement": "The slab's 4 methods with dispersion agree on the sign, and span 0.18 eV, or 33% of r²SCAN+rVV10's value. RPBE, without dispersion, has the opposite sign to r²SCAN+rVV10.", "zero_point_term_to_add_eV": {"r²SCAN+rVV10": -0.02}}], "rate_constants": {"about": "log₁₀ of rates in s⁻¹ over one saddle at one site, by harmonic transition-state theory. Each takes its method's energies, and r²SCAN+rVV10's quantum vibrations of the atoms that the zero-point terms cover, with those under 50 cm⁻¹ raised to that. The spread is that of the methods with dispersion. It isn't the whole error, since tunnelling, other paths, anharmonic motion and the other atoms' entropy are left out. None is given where a barrier is too low for the theory, or from a molecule that the method binds by under 3kT. They haven't been checked against measurements, and aren't rates of growth or etching.", "tables": [{"of": "From the gas over the saddle. It's for a free site and an ideal gas at 1 Torr, and holds while adsorbed molecules mostly desorb again. None is given where they would mostly fill the site.", "rates": [{"celsius": 150, "log10_per_second": {"r²SCAN+rVV10": -6.6, "HSE06-D3(BJ)": -8.4, "rev-vdW-DF2": -7.5, "RPBE": -19.4, "ωB97M-V": -7.6}, "spread_in_decades": 1.8}, {"celsius": 250, "log10_per_second": {"r²SCAN+rVV10": -5.2, "HSE06-D3(BJ)": -6.7, "rev-vdW-DF2": -6.0, "RPBE": -15.6, "ωB97M-V": -6.1}, "spread_in_decades": 1.5}, {"celsius": 350, "log10_per_second": {"r²SCAN+rVV10": -4.3, "HSE06-D3(BJ)": -5.6, "rev-vdW-DF2": -4.9, "RPBE": -13.0, "ωB97M-V": -5.0}, "spread_in_decades": 1.3}]}, {"of": "From the path's start over the saddle. The molecule can desorb instead, so this doesn't rank gases by how readily they react.", "rates": [{"celsius": 150, "log10_per_second": {"r²SCAN+rVV10": 0.7, "HSE06-D3(BJ)": -0.5, "rev-vdW-DF2": 1.6, "RPBE": null, "ωB97M-V": -0.3}, "spread_in_decades": 2.1}, {"celsius": 250, "log10_per_second": {"r²SCAN+rVV10": 2.8, "HSE06-D3(BJ)": 1.8, "rev-vdW-DF2": 3.5, "RPBE": null, "ωB97M-V": 2.0}, "spread_in_decades": 1.7}, {"celsius": 350, "log10_per_second": {"r²SCAN+rVV10": 4.2, "HSE06-D3(BJ)": 3.4, "rev-vdW-DF2": 4.8, "RPBE": null, "ωB97M-V": 3.5}, "spread_in_decades": 1.4}]}, {"of": "Backwards from the path's end over the saddle. The molecule can desorb instead, so this doesn't rank gases by how readily they react.", "rates": [{"celsius": 150, "log10_per_second": {"r²SCAN+rVV10": -3.4, "HSE06-D3(BJ)": -4.8, "rev-vdW-DF2": -2.2, "RPBE": null, "ωB97M-V": -4.9}, "spread_in_decades": 2.7}, {"celsius": 250, "log10_per_second": {"r²SCAN+rVV10": -0.6, "HSE06-D3(BJ)": -1.7, "rev-vdW-DF2": 0.4, "RPBE": null, "ωB97M-V": -1.8}, "spread_in_decades": 2.2}, {"celsius": 350, "log10_per_second": {"r²SCAN+rVV10": 1.4, "HSE06-D3(BJ)": 0.4, "rev-vdW-DF2": 2.2, "RPBE": null, "ωB97M-V": 0.4}, "spread_in_decades": 1.8}]}]}, "states": {"about": "All of these are r²SCAN+rVV10's, unless a key names another method. An atom's number is its place in the cell, and a bonded neighbour is any atom within about 1.3 times the sum of the covalent radii, which at a saddle can be a mere contact. Energies count from the surface before the step, with any arriving gas far away. An imaginary wavenumber is from DFT's curvature along a direction that the optimiser's model gave, so its size is a lower limit. A slab's gap and edges are those of the whole thin slab at its k-points, surface states and underside included, so they aren't the material's own. Where a molecule has no bound empty level, its LUMO is a state of its box. The dipole is the whole cell's, and is positive where its positive end is on top.", "in_order": [{"state": "the surface before the step", "is": "a minimum", "lengths_Å": {"F79–Sn13": 1.87}, "bonded_neighbours_Å": {"Sn13": "F79 1.87, F80 1.89, F78 2.03, F83 2.03, F117 2.03, F92 2.03", "F79": "Sn13 1.87"}, "bader_charges_e": {"Sn13": 2.87, "F79": -0.66}, "gap_eV": {"r²SCAN+rVV10": 4.47, "HSE06-D3(BJ)": 5.94}, "band_edges_from_the_vacuum_eV": {"r²SCAN+rVV10": {"highest_filled": -11.32, "lowest_empty": -6.85}, "HSE06-D3(BJ)": {"highest_filled": -12.55, "lowest_empty": -6.61}}, "dipole_e_Å": 0.0}, {"state": "the arriving gas", "is": "a molecule of GeCl₄", "lengths_Å": {"Ge151–Cl155": 2.11}, "bonded_neighbours_Å": {"Ge151": "Cl155 2.11, Cl153 2.11, Cl154 2.11, Cl152 2.11", "Cl155": "Ge151 2.11"}, "bader_charges_e": {"Ge151": 1.98, "Cl155": -0.49}, "homo_lumo_gap_eV": {"r²SCAN+rVV10": 5.29, "HSE06-D3(BJ)": 6.33}}, {"state": "the path's start", "is": "a minimum", "energy_eV": -0.41, "lengths_Å": {"Cl155–Sn13": 4.04, "Ge151–F79": 3.15, "Ge151–Cl155": 2.13, "F79–Sn13": 1.87}, "bonded_neighbours_Å": {"Sn13": "F79 1.87, F80 1.89, F92 2.03, F78 2.03, F117 2.03, F83 2.04", "F79": "Sn13 1.87", "Ge151": "Cl154 2.11, Cl153 2.11, Cl155 2.13, Cl152 2.13", "Cl155": "Ge151 2.13"}, "bader_charges_e": {"Sn13": 2.87, "F79": -0.68, "Ge151": 1.98, "Cl155": -0.48, "sum over the atoms from the gas": 0.05}, "gap_eV": {"r²SCAN+rVV10": 2.02, "HSE06-D3(BJ)": 2.93}, "dipole_e_Å": 0.16}, {"state": "the saddle", "is": "a saddle", "energy_eV": 0.51, "lengths_Å": {"Cl155–Sn13": 2.47, "Ge151–F79": 2.03, "Ge151–Cl155": 2.44, "F79–Sn13": 2.08}, "angles_deg": {"Ge151–Cl155–Sn13": 93, "F79–Sn13–Cl155": 70, "Cl155–Ge151–F79": 71, "Sn13–F79–Ge151": 119}, "imaginary_wavenumber_per_cm": 72, "bonded_neighbours_Å": {"Sn13": "F80 1.91, F117 2.04, F83 2.05, F79 2.08, F78 2.10, F92 2.12, Cl155 2.47", "F79": "Ge151 2.03, Sn13 2.08", "Ge151": "F79 2.03, Cl152 2.11, Cl154 2.11, Cl153 2.14, Cl155 2.44", "Cl155": "Ge151 2.44, Sn13 2.47"}, "bader_charges_e": {"Sn13": 2.77, "F79": -0.73, "Ge151": 2.04, "Cl155": -0.46}, "gap_eV": {"r²SCAN+rVV10": 2.48, "HSE06-D3(BJ)": 3.42}, "dipole_e_Å": 0.56}, {"state": "the path's end", "is": "a minimum", "energy_eV": -0.76, "lengths_Å": {"Cl155–Sn13": 2.26, "Ge151–F79": 1.73, "Ge151–Cl155": 4.19, "F79–Sn13": 3.82}, "bonded_neighbours_Å": {"Sn13": "F80 1.89, F117 2.04, F78 2.05, F83 2.05, F92 2.05, Cl155 2.26", "F79": "Ge151 1.73", "Ge151": "F79 1.73, Cl153 2.10, Cl152 2.10, Cl154 2.11", "Cl155": "Sn13 2.26"}, "bader_charges_e": {"Sn13": 2.7, "F79": -0.72, "Ge151": 2.16, "Cl155": -0.46}, "gap_eV": {"r²SCAN+rVV10": 2.34, "HSE06-D3(BJ)": 3.28}, "dipole_e_Å": 0.41}, {"state": "the surface after the step", "is": "a minimum", "lengths_Å": {"Cl155–Sn13": 2.27}, "bonded_neighbours_Å": {"Sn13": "F80 1.89, F92 2.05, F83 2.05, F117 2.05, F78 2.05, Cl155 2.27", "Cl155": "Sn13 2.27"}, "bader_charges_e": {"Sn13": 2.7, "Cl155": -0.46}, "gap_eV": {"r²SCAN+rVV10": 3.22, "HSE06-D3(BJ)": 4.21}, "band_edges_from_the_vacuum_eV": {"r²SCAN+rVV10": {"highest_filled": -9.85, "lowest_empty": -6.64}, "HSE06-D3(BJ)": {"highest_filled": -10.59, "lowest_empty": -6.39}}, "dipole_e_Å": 0.2}, {"state": "the leaving gas", "is": "a molecule of GeCl₃F", "lengths_Å": {"Ge151–F79": 1.71}, "bonded_neighbours_Å": {"F79": "Ge151 1.71", "Ge151": "F79 1.71, Cl154 2.10, Cl153 2.10, Cl152 2.10"}, "bader_charges_e": {"F79": -0.69, "Ge151": 2.17}, "homo_lumo_gap_eV": {"r²SCAN+rVV10": 5.62, "HSE06-D3(BJ)": 6.67}}]}, "structures": {"about": "Positions in Å of the reacting groups and the atoms that hold them, with the vacuum along +z. The minima and saddles are r²SCAN+rVV10's. The slab is periodic in its plane, so two bonded atoms may be printed a cell apart.", "the path's start": "Sn13 6.42 0.00 15.56; F78 7.08 1.92 15.58; F79 6.19 0.07 17.42; F80 6.49 -0.02 13.67; F83 8.35 -0.65 15.70; F92 5.78 -1.93 15.58; F117 4.49 0.65 15.44; Ge151 8.24 -0.60 19.71; Cl152 8.91 1.05 18.54; Cl153 9.77 -1.10 21.07; Cl154 6.50 -0.02 20.75; Cl155 7.79 -2.33 18.56", "the saddle": "Sn13 6.39 0.06 15.79; F78 7.33 1.89 15.35; F79 6.02 1.45 17.30; F80 6.40 0.03 13.88; F83 8.33 -0.58 15.69; F92 5.76 -1.93 15.43; F117 4.40 0.45 15.60; Ge151 6.67 1.07 19.18; Cl152 8.70 1.43 18.72; Cl153 6.59 -0.07 20.98; Cl154 5.47 2.73 19.68; Cl155 6.42 -1.05 17.99", "the path's end": "Sn13 6.42 -0.01 15.64; F78 7.05 1.94 15.60; F79 5.26 2.97 17.73; F80 6.41 0.03 13.75; F83 8.37 -0.63 15.51; F92 5.77 -1.95 15.50; F117 4.48 0.63 15.60; Ge151 5.40 3.66 19.31; Cl152 6.79 2.48 20.36; Cl153 3.49 3.51 20.17; Cl154 6.07 5.66 19.19; Cl155 6.46 -0.14 17.90"}, "run_times": ["search for a molecule's low forms with the learned potential OrbMol-v2, 2 runs (5 atoms): 9 to 12 s each on 8 vCPUs (AMD EPYC).", "search for the step's paths with the learned potential PET-MAD and D3(BJ) (155 atoms): 4,239 s on 16 vCPUs (Intel Xeon).", "r²SCAN+rVV10 relaxation, with the learned potential PET-MAD choosing the steps, 5 runs (150 to 155 atoms): 50 to 241 s each on 16 vCPUs (AMD EPYC, Intel Xeon).", "r²SCAN+rVV10 single point, with a search for lower electronic states, 8 runs (150 to 155 atoms): 76 to 194 s each on 16 vCPUs (AMD EPYC, Intel Xeon, Intel Xeon 6975P-C).", "r²SCAN+rVV10 relaxation of a molecule in the DFT code, with the learned potential PET-MAD choosing the steps, 3 runs (5 atoms): 16 to 40 s each on 8 vCPUs (AMD EPYC, Intel Xeon).", "r²SCAN+rVV10 single point of a molecule in the DFT code, with a search for lower electronic states, 5 runs (5 atoms): 28 to 42 s each on 8 vCPUs (AMD EPYC, Intel Xeon).", "r²SCAN+rVV10 search for saddles and their ends in the DFT code, with the learned potential PET-MAD choosing the steps (155 atoms): 921 s on 16 vCPUs (AMD EPYC).", "rev-vdW-DF2 single point of a molecule in the DFT code, with a search for lower electronic states, 4 runs (5 atoms): 21 to 70 s each on 8 vCPUs (AMD EPYC, Intel Xeon).", "RPBE single point of a molecule in the DFT code, with a search for lower electronic states, 4 runs (5 atoms): 11 to 23 s each on 8 vCPUs (AMD EPYC, Intel Xeon).", "HSE06-D3(BJ) single point of a molecule in the DFT code, with a search for lower electronic states, 2 runs (5 atoms): 38 to 43 s each on 8 vCPUs (AMD EPYC, Intel Xeon).", "ωB97M-V single point of a molecule in the DFT code, with a search for lower electronic states, 2 runs (5 atoms): 128 to 263 s each on 8 vCPUs (AMD EPYC, Intel Xeon).", "rev-vdW-DF2 single point, with a search for lower electronic states, 2 runs (150 atoms): 56 s each on 16 vCPUs (AMD EPYC).", "RPBE single point, with a search for lower electronic states, 2 runs (150 atoms): 42 to 44 s each on 16 vCPUs (AMD EPYC).", "HSE06-D3(BJ) single point, with a search for lower electronic states, 2 runs (150 atoms): 19 s each on one H200.", "ωB97M-V single point, with a search for lower electronic states, 2 runs (150 atoms): 39 to 40 s each on one H200.", "rev-vdW-DF2 single points on 4 structures in the DFT code, with a search for lower electronic states (155 atoms): 378 s on 16 vCPUs (Intel Xeon).", "RPBE single points on 4 structures in the DFT code, with a search for lower electronic states (155 atoms): 847 s on 16 vCPUs (Intel Xeon).", "HSE06-D3(BJ) single points on 4 structures in the DFT code, with a search for lower electronic states (155 atoms): 73 s on one H100.", "ωB97M-V single points on 4 structures in the DFT code, with a search for lower electronic states (155 atoms): 173 s on one H100.", "r²SCAN+rVV10 force constants by finite differences in the DFT code, 5 runs (150 to 155 atoms): 463 to 1,124 s each on 16 vCPUs (AMD EPYC).", "r²SCAN+rVV10 force constants by finite differences in the DFT code, 2 runs (5 atoms): 102 to 314 s each on 8 vCPUs (AMD EPYC, Intel Xeon).", "search for bound states with the learned potential PET-MAD and D3(BJ) (155 atoms): 466 s on 16 vCPUs (AMD EPYC).", "search for low forms with the learned potential PET-MAD and D3(BJ) (150 atoms): 2,541 s on 16 vCPUs (AMD EPYC).", "r²SCAN+rVV10 relaxation of a molecule in the DFT code, with the learned potential OrbMol-v2 choosing the steps, 2 runs (5 atoms): 15 to 29 s each on 16 vCPUs (AMD EPYC).", "HSE06-D3(BJ) single point of a molecule in the DFT code, with a search for lower electronic states, 2 runs (5 atoms): 8 to 9 s each on one H200.", "ωB97M-V single point of a molecule in the DFT code, with a search for lower electronic states, 2 runs (5 atoms): 12 to 21 s each on one H200."]}